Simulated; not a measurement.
{"formula": "LiHgBr3", "space_group": "Cmc2_1", "property": "electric field gradients and quadrupole couplings", "method": {"name": "r²SCAN+rVV10", "program": "dft", "known_error": "These runs use's own PAW data, which differ from the ground state's."}, "notes": ["The gradients are for atoms at rest. Vzz is the tensor's principal value of largest size. A coupling is the size of eQVzz/h, for the isotope's tabulated quadrupole moment Q (Stone, IAEA, INDC(NDS)-0833, 2021). A site's number counts its element's sites in the structure's order.", "Spin–orbit coupling is left out, which can move the gradients at and beside Hg. In our tests it moved some heavy elements' by next to nothing, and Bi's in Bi₂Se₃ by over half.", "We haven't compared a gradient at Hg with measurement, so the known error doesn't cover it.", "The remaining notes are on the crystal's structure and ground state.", "The gap of a halide in r²SCAN+rVV10 is typically 25 to 35% too narrow, by our tests."], "caution": "Some of these results are doubtful; see the notes after them.", "structure": {"cell": {"a": 4.119, "b": 19.679, "c": 6.73}, "sites": [["Li", "4a", 0, 0.165, 0], ["Hg", "4a", 0, 0.37, 0.0323], ["Br", "4a", 0, 0.0657, 0.7218], ["Br", "4a", 0, 0.264, 0.2728], ["Br", "4a", 0, 0.4009, 0.6674]], "relaxed_in": "r²SCAN+rVV10", "starting_structure": "a calculated one from the Alexandria database"}, "values": {"sites": {"Li": {"Vzz_1e21_V_per_m2": -0.029, "asymmetry": 0.82, "isotope": "7Li", "quadrupole_coupling_size_MHz": 0.028, "highest_NQR_line_MHz": 0.015}, "Hg": {"Vzz_1e21_V_per_m2": -22.7, "asymmetry": 0.07, "Vzz_axis": "towards a neighbouring Br", "isotope": "201Hg", "quadrupole_coupling_size_MHz": 212, "highest_NQR_line_MHz": 106}, "Br1": {"Vzz_1e21_V_per_m2": -19.8, "asymmetry": 0.29, "isotope": "79Br", "quadrupole_coupling_size_MHz": 148, "highest_NQR_line_MHz": 75.1}, "Br2": {"Vzz_1e21_V_per_m2": 27.6, "asymmetry": 0.18, "isotope": "79Br", "quadrupole_coupling_size_MHz": 206, "highest_NQR_line_MHz": 103}, "Br3": {"Vzz_1e21_V_per_m2": 40.0, "asymmetry": 0.15, "isotope": "79Br", "quadrupole_coupling_size_MHz": 298, "highest_NQR_line_MHz": 150}}}, "ground_state": {"method": "r²SCAN+rVV10", "program": "dft", "energy_above_hull_meV_per_atom": 27, "magnetic_order": "none"}, "notes_on_the_results": {"notes": ["Among the atoms of Hg, Vzz lies along 2 different directions.", "Where the asymmetry is near 1, Vzz's sign and axis say little."]}, "run_times": {"this_property": ["r²SCAN+rVV10 single point with electric field gradients (10 atoms, 162 k-points): 30 s on 4 vCPUs (Intel Xeon)."]}}